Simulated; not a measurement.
{"formula": "SrY2O4", "space_group": "Pnma", "property": "band gap under pressure", "method": {"name": "r²SCAN, from cells of slightly less and more volume with the shape and atoms relaxed, at 0 K", "program": "dft", "known_error": "In our tests of r²SCAN on nine mostly stiff crystals without moments, the gap's dE/d ln V was on average 1.0 eV from the measured one and its dE/dP 7 meV per GPa, though a soft crystal's error per GPa can be many times that."}, "notes": ["The remaining notes are on the crystal's structure and ground state.", "The gap in r²SCAN is typically 20 to 30% too narrow, by our tests."], "caution": "Some of these results are doubtful; see the notes after them.", "values": {"gap_slope_with_pressure_meV_per_GPa": -4.4, "gap_slope_with_log_volume_eV": 0.52, "least_direct_gap_slope_with_log_volume_eV": 0.52, "hydrostatic_bulk_modulus_GPa": 118}, "structure": {"cell": {"a": 10.073, "b": 3.409, "c": 11.921}, "sites": [["Sr", "4c", 0.2472, 0.25, 0.1496], ["Y", "4c", 0.0769, 0.25, 0.3879], ["Y", "4c", 0.0771, 0.25, 0.8895], ["O", "4c", 0.075, 0.25, 0.5774], ["O", "4c", 0.2886, 0.25, 0.825], ["O", "4c", 0.3743, 0.25, 0.5199], ["O", "4c", 0.4855, 0.25, 0.2839]], "relaxed_in": "r²SCAN", "starting_structure": "a measured one from the Crystallography Open Database"}, "ground_state": {"method": "r²SCAN", "program": "dft", "energy_above_hull_meV_per_atom": 0, "band_gap_eV": 4.29, "magnetic_order": "none"}, "notes_on_the_results": {"notes": ["With 2% less and more volume (steps of 0.02 in ln V), and the shape and atoms relaxed, the pressure changes by +2.42 and −2.30 GPa, which is a bulk modulus of 118 GPa. Each 1% of volume changes a by 0.49%, b by 0.20% and c by 0.31%.", "The r²SCAN gap changes by −13 meV when squeezed and by +8 meV when stretched, so dE/d ln V is 0.52 eV and dE/dP is −4.4 meV per GPa. The two sides differ, so that slope is rough.", "The gap stays direct, so the least direct gap has nearly the same slope.", "A slope of under 1 eV in the volume is within the method's error, so even its sign is unsure."]}, "run_times": {"this_property": ["r²SCAN relaxation in a fixed cell, 8 runs (28 atoms, 96 k-points): from 22 s (3 steps) to 1.8 min (5 steps) on 16 vCPUs (AMD EPYC), summing to 6.2 min.", "r²SCAN single point with band energies, 3 runs (28 atoms, 24 k-points, bands at 36 k-points): 7 to 8 s each on 16 vCPUs (AMD EPYC), summing to 22 s.", "Together these used 1.8 vCPU-hours."]}}